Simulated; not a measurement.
{"formula": "Sr3Al2(SeO3)6", "space_group": "R-3c", "property": "refractive index and optical absorption", "method": {"name": "r²SCAN by independent particles, moved to HSE06's gap, without excitons, local fields, phonons or spin–orbit coupling", "program": "dft", "known_error": "In our tests on 54 crystals with direct gaps over 1.2 eV, it missed the refractive index measured below the gap by 3% on average, while Abbe numbers were about a quarter too high, and absorption near the edge was often only half the measured."}, "notes": ["Local fields, which are strong in a molecule or a molecular ion, would lower the index most along its bonds, and can halve the birefringence.", "The remaining notes are on the crystal's structure and ground state.", "The gap in r²SCAN is typically 20 to 30% too narrow, by our tests."], "structure": {"cell": {"a": 8.732, "c": 38.166}, "sites": [["Sr", "18e", 0.4131, 0, 0.25], ["Al", "6a", 0, 0, 0.25], ["Al", "6b", 0, 0, 0], ["Se", "36f", 0.0039, 0.2825, 0.6948], ["O", "36f", 0.0239, 0.1833, 0.0308], ["O", "36f", 0.0578, 0.2357, 0.3865], ["O", "36f", 0.092, 0.2061, 0.2208]], "relaxed_in": "r²SCAN", "starting_structure": "a guess, made by putting other elements into another crystal's structure, and relaxing or resizing it with learned potentials"}, "values": {"refractive_index_at_long_wavelengths": 1.8, "electronic_permittivity": 3.24, "refractive_index_at_589_nm": 1.83, "refractive_index_at_589_nm_by_polarisation": {"across c": 1.87, "along c": 1.73}, "birefringence_at_long_wavelengths": 0.133, "birefringence_at_589_nm": 0.143, "abbe_number": 41, "onset_of_direct_absorption_at_1_per_μm_eV": 5.62, "onset_above_band_gap_eV": 0.24, "onset_of_direct_absorption_at_10_per_μm_eV": 5.88, "direct_absorption_at_589_nm_per_μm": 0, "efficiency_of_an_ideal_solar_cell_0.5_μm_thick_by_direct_absorption_percent": 0.0}, "ground_state": {"method": "r²SCAN", "program": "dft", "energy_above_hull_meV_per_atom": 0, "magnetic_order": "none"}, "notes_on_the_results": {"notes": ["Every transition is moved up by 1.01 eV, which makes the least direct gap 5.51 eV, as in HSE06. The band gap in HSE06 is 5.39 eV, and without phonons nothing is absorbed between the two.", "The transition across r²SCAN's least direct gap, at Γ, is weak: its Kane energy 2|p|²/m is 0.03 eV, as a mean over polarisations (0.00 across c and 0.08 along c). That is summed over the 2 transitions within about 0.03 eV of the lowest. The first transition at that point whose mean Kane energy is 1 eV or more lies 0.53 eV higher.", "Some polarisation reaches 1 per μm at 5.56 eV, and at 5.65 eV all of them do, a spread of 0.08 eV. By axis, it is first reached at 5.65 eV across c and 5.56 eV along c.", "Up to 13 eV, the mean ε₂, smoothed by 0.1 eV, has 5 peaks, of which the lowest in energy and the most prominent are 3.0 at 7.4 eV, 3.1 at 8.1 eV, 3.2 at 9.2 eV and 3.4 at 12.0 eV.", "The onsets share the error of HSE06's gap. In our tests on crystals other than halides to which it gave 4 to 6 eV, HSE06 missed 14 measured band gaps by 0.4 eV on average, nearly always too narrow, and 28 edges of absorption by as much, either way."]}, "run_times": {"this_property": ["HSE06 single point with band energies (58 atoms, 16 k-points, bands at 2 k-points): 58 s on 32 vCPUs (AMD EPYC).", "r²SCAN single point with independent-particle optics (58 atoms, 25 k-points, 447 bands, k·p interpolation between the k-points): 54 s on 16 vCPUs (AMD EPYC).", "r²SCAN single point with independent-particle optics (58 atoms, 25 k-points, 1 k-point for the optics, 131 empty bands): 29 s on 16 vCPUs (AMD EPYC).", "Together these used 53 vCPU-minutes."]}}